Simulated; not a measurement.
{"material": "amorphous Si₇₅Zr₂₅ oxynitride with 56% N", "family": "silicate glasses and oxynitrides", "design": {"base": "Si", "second": "Zr", "second_percent": 25, "third": null, "third_percent": 0, "fourth": null, "fourth_percent": 0, "nitrogen": 56}, "nominal_atomic_percent": {"N": 34.15, "O": 26.83, "Si": 29.27, "Zr": 9.76}, "method": "One cell of this glass, which learned potentials quenched from the melt and DFT then relaxed. One cell's values scatter about the glass's. Springs kept the hot anions from pairing. So fast a quench leaves more disorder than a real glass has, and the composition may really crystallise or unmix. VASP then calculated the cells in r²SCAN+rVV10 at one k-point, without spin. A cell counts as relaxed if no force is over 0.15 eV/Å. A learned potential proposes how the ions follow a strain or a field, and directions in which it slides are pinned. That can leave one cell's modulus a fifth too high. The moduli are Voigt's averages, an upper bound. Neighbours are counted within 1.32 times the cation's usual distance to its three nearest anions, and their means are over the cations. The mean bond length averages each kind of bond's median. The formation energy is from the elements' crystals and molecules, whose runs had their own cutoff and k-meshes, with no correction. The electrons' responses are plain r²SCAN's. The spectrum is of independent electrons on a finer mesh, with the empty bands raised by HSE06's shift. Tauc's line is fitted where α is 30,000 to 200,000 per cm, and no gap is given where it ends well below the cells' lowest transitions. The index is at 633 nm, from ε∞ in a finite field, with that spectrum's dispersion.", "check_against_measurements": {"summary": "Against measurements on dense films and bulk glasses of oxides and oxynitrides, this method's mean error, and its root-mean-square error in a change, were: density 1% low and 5% (45 cases); Young's modulus 18% low and 21% (29 cases); index 1% high and 3% (34 cases); dielectric constant κ 3% low and 37% (76 cases); Tauc gap 13% low and 23% (31 cases, and 1 with no value). Over amorphous materials of all sorts, they were 1% high and 2% for 50 bond lengths, and 1% high and 13% for 53 coordination numbers. No formation energy or thermal conductivity was compared.", "properties": {"density": {"bar": "met", "least_change_taken_as_resolved": "12%"}, "Young's modulus": {"bar": "missed, with an error in a change of 21% (23% among films), against a bar of 11% and 64% for predicting no change", "least_change_taken_as_resolved": "26%"}, "refractive index": {"bar": "missed, with an error in a change of 4.1% among films, against a bar of 3.5% and 19% for predicting no change", "least_change_taken_as_resolved": "7%"}, "dielectric constant κ": {"bar": "missed, with an error in a change of 37% (45% among films), against a bar of 15% and 90% for predicting no change", "least_change_taken_as_resolved": "45%"}, "Tauc gap": {"bar": "missed, with an error in a change of 23%, against a bar of 9% and 39% for predicting no change", "least_change_taken_as_resolved": "26%"}, "mean bond length": {"bar": "missed, with an error in a change of 2.7% among films, against a bar of 2% and 22% for predicting no change", "least_change_taken_as_resolved": "4%"}, "mean coordination number": {"bar": "missed, with an error in a change of 13% (15% among films), against a bar of 10% and 69% for predicting no change", "least_change_taken_as_resolved": "17%"}}}, "atoms_in_the_cell": {"N": 34, "O": 27, "Si": 29, "Zr": 10}, "density_g_per_cm3": 3.565, "youngs_modulus_gpa": 164.533, "mean_coordination": 4.538, "mean_bond_length_angstrom": 1.862, "formation_energy_ev_per_atom": -2.008, "bulk_modulus_gpa": 118.431, "shear_modulus_gpa": 64.856, "failures": [], "structure_from_the_learned_potential": {"cubic_cell_side_angstrom": 10.727, "positions_angstrom": {"N": [[5.887, 4.306, 4.259], [3.386, 7.379, 7.971], [8.441, 9.41, 1.149], [6.184, 9.994, 6.64], [1.598, 3.818, 1.198], [9.601, 7.886, 3.479], [2.649, 0.853, 4.729], [7.146, 5.626, 10.07], [4.871, 10.197, 1.364], [9.196, 8.833, 5.999], [3.671, 4.097, 6.118], [7.993, 9.615, 8.855], [0.521, 9.498, 1.626], [10.607, 1.926, 2.377], [3.078, 6.053, 2.175], [4.819, 7.818, 5.296], [1.493, 6.614, 9.91], [5.317, 1.814, 5.545], [4.493, 1.824, 2.819], [7.968, 2.101, 3.156], [4.488, 6.482, 10.294], [9.681, 4.59, 0.092], [2.2, 0.813, 1.45], [5.26, 7.374, 2.218], [9.381, 7.412, 9.86], [2.841, 9.44, 10.45], [7.082, 9.085, 4.044], [0.431, 8.188, 7.716], [0.547, 10.452, 9.615], [2.475, 6.656, 5.303], [8.922, 4.835, 3.359], [1.97, 0.418, 7.664], [10.48, 5.433, 8.309], [4.307, 1.225, 10.454]], "O": [[6.067, 1.367, 8.263], [5.358, 4.681, 1.302], [0.432, 5.991, 2.422], [1.349, 4.366, 6.407], [10.027, 1.698, 5.006], [6.525, 4.015, 6.669], [0.596, 2.15, 10.34], [3.809, 2.448, 8.041], [9.417, 3.728, 6.461], [1.877, 8.771, 3.778], [5.161, 9.681, 9.133], [6.261, 7.58, 8.219], [1.946, 4.36, 3.865], [1.358, 2.879, 8.271], [0.642, 10.178, 5.498], [4.809, 10.211, 4.229], [8.607, 6.576, 1.46], [5.515, 3.512, 9.655], [6.759, 8.11, 10.657], [7.306, 3.303, 0.89], [10.327, 6.096, 5.632], [2.855, 4.759, 8.767], [7.66, 6.765, 5.201], [2.778, 9.173, 6.336], [10.136, 1.301, 7.707], [7.91, 1.423, 6.459], [9.674, 10.458, 3.419]], "Si": [[1.129, 2.197, 1.226], [5.776, 9.215, 5.134], [10.554, 4.961, 6.748], [3.997, 0.986, 1.434], [5.277, 3.595, 5.715], [6.443, 9.236, 8.184], [2.104, 10.71, 6.066], [8.326, 8.736, 10.312], [6.065, 6.916, 9.701], [4.294, 1.049, 4.361], [0.869, 1.259, 8.745], [8.332, 8.177, 4.717], [4.364, 10.165, 10.441], [1.411, 10.14, 0.358], [0.1, 6.982, 8.935], [9.381, 2.065, 6.44], [2.769, 3.602, 7.578], [6.34, 1.011, 6.701], [3.059, 6.363, 9.257], [9.406, 1.367, 3.512], [9.703, 9.237, 2.23], [4.916, 2.111, 9.143], [2.446, 4.947, 5.275], [9.594, 6.287, 2.742], [6.359, 4.294, 0.013], [3.522, 7.613, 6.341], [4.514, 6.157, 1.312], [1.766, 5.027, 2.366], [8.757, 5.983, 10.651]], "Zr": [[9.718, 9.76, 7.648], [6.191, 3.04, 2.76], [7.722, 4.858, 5.145], [3.57, 7.632, 3.511], [0.482, 7.991, 5.405], [1.194, 10.645, 3.358], [0.794, 4.35, 9.899], [9.201, 3.502, 1.825], [2.163, 9.18, 8.491], [6.424, 8.996, 2.013]]}}, "structure_relaxed_by_dft": {"cubic_cell_side_angstrom": 10.707, "positions_angstrom": {"N": [[5.88, 4.304, 4.257], [3.376, 7.361, 7.95], [8.434, 9.416, 1.138], [6.168, 9.979, 6.62], [1.612, 3.803, 1.181], [9.585, 7.863, 3.472], [2.647, 0.861, 4.721], [7.133, 5.615, 10.039], [4.867, 10.18, 1.361], [9.184, 8.836, 5.977], [3.662, 4.09, 6.107], [7.979, 9.606, 8.834], [0.532, 9.481, 1.644], [10.599, 1.918, 2.391], [3.068, 6.039, 2.171], [4.816, 7.798, 5.276], [1.487, 6.607, 9.887], [5.313, 1.813, 5.531], [4.489, 1.835, 2.813], [7.95, 2.092, 3.132], [4.477, 6.466, 10.271], [9.67, 4.586, 0.097], [2.2, 0.807, 1.448], [5.247, 7.364, 2.21], [9.364, 7.401, 9.847], [2.844, 9.404, 10.432], [7.074, 9.071, 4.021], [0.427, 8.175, 7.69], [0.541, 10.423, 9.612], [2.46, 6.642, 5.288], [8.878, 4.814, 3.366], [1.958, 0.41, 7.662], [10.449, 5.423, 8.294], [4.311, 1.223, 10.434]], "O": [[6.061, 1.369, 8.251], [5.354, 4.674, 1.301], [0.407, 5.941, 2.41], [1.343, 4.349, 6.4], [10.013, 1.684, 4.998], [6.513, 4.008, 6.676], [0.581, 2.135, 10.329], [3.792, 2.426, 8.012], [9.402, 3.716, 6.444], [1.881, 8.76, 3.783], [5.148, 9.668, 9.103], [6.25, 7.57, 8.194], [1.932, 4.333, 3.855], [1.351, 2.866, 8.269], [0.647, 10.165, 5.496], [4.805, 10.192, 4.204], [8.565, 6.558, 1.464], [5.473, 3.523, 9.631], [6.746, 8.094, 10.639], [7.303, 3.293, 0.872], [10.307, 6.084, 5.614], [2.847, 4.744, 8.755], [7.638, 6.775, 5.216], [2.794, 9.163, 6.339], [10.111, 1.31, 7.709], [7.897, 1.422, 6.443], [9.646, 10.428, 3.418]], "Si": [[1.133, 2.184, 1.232], [5.77, 9.195, 5.116], [10.529, 4.951, 6.735], [3.993, 0.991, 1.434], [5.272, 3.592, 5.711], [6.435, 9.225, 8.161], [2.111, 10.697, 6.062], [8.314, 8.734, 10.29], [6.05, 6.903, 9.674], [4.288, 1.051, 4.348], [0.858, 1.246, 8.743], [8.32, 8.171, 4.707], [4.362, 10.139, 10.421], [1.42, 10.11, 0.368], [0.095, 6.972, 8.914], [9.366, 2.058, 6.43], [2.759, 3.59, 7.558], [6.326, 1.013, 6.686], [3.052, 6.348, 9.237], [9.377, 1.358, 3.507], [9.686, 9.211, 2.221], [4.899, 2.109, 9.121], [2.438, 4.934, 5.261], [9.553, 6.262, 2.747], [6.351, 4.283, 10.704], [3.523, 7.589, 6.321], [4.503, 6.145, 1.304], [1.761, 5.008, 2.36], [8.739, 5.976, 10.627]], "Zr": [[9.7, 9.747, 7.629], [6.172, 3.057, 2.74], [7.706, 4.868, 5.156], [3.57, 7.631, 3.49], [0.479, 7.976, 5.395], [1.178, 10.635, 3.368], [0.791, 4.329, 9.866], [9.197, 3.487, 1.812], [2.173, 9.149, 8.475], [6.418, 8.988, 2.004]]}}, "run_times": ["melt and quench on the learned potential PET-MAD-S 1.6 (with VASP's single points, to correct its pressure), 6 runs (97 to 100 atoms): 6,926 to 7,332 s each on 4 vCPUs (AMD EPYC).", "r²SCAN+rVV10 relaxation in VASP, 6 runs (97 to 100 atoms): 286 to 641 s each on 16 vCPUs (AMD EPYC, Intel Xeon).", "r²SCAN response to a field in VASP, 4 runs (100 atoms): 1,578 to 2,002 s each on 16 vCPUs (AMD EPYC).", "r²SCAN+rVV10 force constants in VASP, 4 runs (100 atoms): 482 to 658 s each on 16 vCPUs (AMD EPYC).", "r²SCAN+rVV10 elastic constants in VASP, 6 runs (97 to 100 atoms): 551 to 1,162 s each on 16 vCPUs (AMD EPYC, Intel Xeon).", "HSE06 levels in VASP, 4 runs (100 atoms): 131 to 230 s each on 16 vCPUs (AMD EPYC, Intel Xeon).", "r²SCAN optical spectrum in VASP, 4 runs (100 atoms): 516 to 805 s each on 16 vCPUs (AMD EPYC, Intel Xeon)."]}